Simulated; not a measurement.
{"formula": "Na3Bi2Cl9", "space_group": "P321", "property": "refractive index and optical absorption", "method": {"name": "r²SCAN+rVV10 by independent particles, moved to HSE06's gap, without excitons, local fields, phonons or spin–orbit coupling", "program": "dft", "known_error": "In our tests on 54 crystals with direct gaps over 1.2 eV, it missed the refractive index measured below the gap by 3% on average, while Abbe numbers were about a quarter too high, and absorption near the edge was often only half the measured."}, "notes": ["The onsets share the error of HSE06's gap. In our tests on 56 compounds of Tl, Pb or Bi, HSE06 without spin–orbit coupling missed the measured gap by 0.5 eV on average, and was usually too wide.", "Coordinates of k are in the reciprocal axes of the conventional cell.", "The remaining notes are on the crystal's structure and ground state.", "Without spin–orbit coupling, the gap in r²SCAN+rVV10 of a compound of Pb, Bi or Po can be far wider than the real one, as it is in PbTe and Bi₂Te₃.", "With spin–orbit coupling a gap in r²SCAN+rVV10 is usually too narrow, so it needn't be nearer the real one than the gap without."], "caution": "Some of these results are doubtful; see the notes after them.", "structure": {"cell": {"a": 7.028, "c": 9.875}, "sites": [["Na", "1a", 0, 0, 0], ["Na", "2d", "1/3", "2/3", 0.4445], ["Bi", "2d", "1/3", "2/3", 0.825], ["Cl", "3e", 0.3666, 0, 0], ["Cl", "6g", 0.0441, 0.6896, 0.6716]], "relaxed_in": "r²SCAN+rVV10", "starting_structure": "a guess, made by putting other elements into another crystal's structure, and relaxing or resizing it with learned potentials"}, "values": {"refractive_index_at_long_wavelengths": 1.84, "electronic_permittivity": 3.4, "refractive_index_at_589_nm": 1.91, "refractive_index_at_589_nm_by_polarisation": {"across c": 1.89, "along c": 1.93}, "birefringence_at_long_wavelengths": 0.037, "birefringence_at_589_nm": 0.043, "abbe_number": 18, "onset_of_direct_absorption_at_1_per_μm_eV": 4.33, "onset_above_band_gap_eV": 0.15, "onset_of_direct_absorption_at_10_per_μm_eV": 4.37, "direct_absorption_at_589_nm_per_μm": 0, "efficiency_of_an_ideal_solar_cell_0.5_μm_thick_by_direct_absorption_percent": 0.0}, "ground_state": {"method": "r²SCAN+rVV10", "program": "dft", "energy_above_hull_meV_per_atom": 74, "magnetic_order": "none"}, "notes_on_the_results": {"notes": ["Every transition is moved up by 0.49 eV, which makes the least direct gap 4.33 eV, as in HSE06. The band gap in HSE06 is 4.18 eV, and without phonons nothing is absorbed between the two.", "The transition across r²SCAN+rVV10's least direct gap, at a point near k = (0, 0, 0.17), is allowed: its Kane energy 2|p|²/m is 1.71 eV, as a mean over polarisations (2.6 across c and 0.00 along c).", "The polarisations' onsets lie close together: their spread, from where one reaches 1 per μm to where all do, is 0.05 eV.", "Up to 11 eV, the mean ε₂, smoothed by 0.1 eV, has peaks of 4.9 at 5.1 eV and 5.5 at 6.3 eV.", "Spin–orbit coupling, which is left out, narrows the least direct gap by 1.24 eV, and may move the onsets by as much. A solar cell's efficiency could be far from this one."]}, "run_times": {"this_property": ["HSE06 single point with band energies (14 atoms, 18 k-points, bands at 4 k-points): 60 s on 16 vCPUs (Intel Xeon).", "r²SCAN+rVV10 single point with independent-particle optics (14 atoms, 48 k-points, 134 bands, k·p interpolation between the k-points): 32 s on 4 vCPUs (AMD EPYC).", "r²SCAN+rVV10 single point with independent-particle optics (14 atoms, 48 k-points, 1 k-point for the optics, 36 empty bands): 19 s on 4 vCPUs (AMD EPYC).", "Together these used 19 vCPU-minutes."]}}